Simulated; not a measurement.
{"formula": "SrBe2N2", "space_group": "I4/mcm", "property": "self-trapping of a carrier as a small polaron", "of": {"carrier": "electron"}, "method": {"name": "r²SCAN supercell at one k-point, searched from several distortions in PBEsol, with the carrier's self-interaction avoided by taking its energy from an orbital of the distorted, neutral cell and its forces from a run with a twentieth of it", "program": "VASP 6.6.1, with our DFT code for the permittivities", "known_error": "In 34 cases in oxides and halides, of which only three were free holes, it agreed with measurement on whether a carrier traps itself."}, "notes": ["A starting distortion around a single atom was calculated for Sr and Be, and for no other element.", "The remaining notes are on the crystal's structure and ground state.", "The gap in r²SCAN is typically 20 to 30% too narrow, by our tests."], "values": {"trapping_energy_eV": 0.0}, "structure": {"cell": {"a": 5.598, "c": 7.564}, "sites": [["Sr", "4a", 0, 0, 0.25], ["Be", "8h", 0.127, 0.627, 0], ["N", "8h", 0.3321, 0.8321, 0]], "relaxed_in": "r²SCAN", "starting_structure": "a measured one from the Crystallography Open Database"}, "ground_state": {"method": "r²SCAN", "program": "our DFT code", "energy_above_hull_meV_per_atom": 0, "magnetic_order": "none"}, "notes_on_the_results": {"notes": ["The supercell has 80 atoms, and its images lie 10.9 Å apart. In that cell, at one mean-value k-point, away from Γ, VASP relaxed three starting distortions with PBEsol, in which none bound the electron, and then the likeliest of them with r²SCAN. In r²SCAN, at that k-point, the undistorted cell's lowest empty orbital is 78% on Sr and 22% on N, counting only what lies within spheres about the atoms, which would miss much of it if it is s-like.", "No self-trapped electron was found. From the likeliest starting structure it spread too far to count as localised in both functionals, even when the forces that it exerts on the atoms were artificially increased. So the trapping energy is given as 0. A large polaron, wider than the cell, isn't ruled out."]}, "run_times": {"this_property": ["Our DFT code, r²SCAN single point (10 atoms, 75 k-points): 5 s on 4 vCPUs (Intel Xeon 6975P-C).", "Our DFT code, r²SCAN DFPT Γ-point phonons, permittivity and Born charges with their ground state (10 atoms, 5×5×5 k-mesh, further k-points of its own for the field's response): 14 s on 16 vCPUs (AMD EPYC)."]}}